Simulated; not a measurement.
{"formula": "LuIr", "space_group": "Pm-3m", "property": "relaxed structure and formation energy", "method": {"name": "r²SCAN", "program": "dft", "known_error": "On alloys and other crystals with few anions or none in our tests, it missed measured formation enthalpies by 0.05 eV per atom and volumes by 1.5% on average. Its competing phases and elements may have used one too. Put on one zero, their energies agreed within 0.13 meV per atom in nine of ten, but about one magnetic run in fifty ended in another state."}, "notes": ["A learned potential took the relaxation's first steps, and DFT finished it. No distortion of lower symmetry was looked for, except any that an order of spins or orbitals brings, so the crystal may be unstable against one.", "The values with spin–orbit coupling rest on a further run, with no atom moved. All the others leave it out.", "The hull is built from a list of measured and predicted phases of these elements, in the same method. Most of those were relaxed by a learned potential and then loosely by DFT, which in a few left the potential's cell as it was.", "In our tests the cohesive energies of 22 transition metals missed by 0.4 eV per atom on average, and a compound carries its elements' errors in proportion.", "The states at the Fermi level are averaged over about 0.1 eV.", "The formation energy is relative to hcp Lu (ferromagnetic in r²SCAN, unlike the real metal; the moments lower it by about 25 meV per atom) and fcc Ir.", "Our list of phases has no other structure of this formula, so none was compared."], "structure": {"cell": {"a": 3.335}, "sites": [["Lu", "1a", 0, 0, 0], ["Ir", "1b", 0.5, 0.5, 0.5]], "relaxed_in": "r²SCAN", "before_relaxation": {"source": "a measured one from the Crystallography Open Database", "space_group": "Pm-3m", "cell": {"a": 3.332}, "sites": [["Lu", "1a", 0, 0, 0], ["Ir", "1b", 0.5, 0.5, 0.5]]}}, "values": {"formation_energy_eV_per_atom": -1.013, "energy_above_hull_meV_per_atom": 0, "cohesive_energy_eV_per_atom": 6.74, "band_gap_eV": 0.0, "states_at_fermi_level_per_eV_per_atom": 0.31, "unenhanced_sommerfeld_coefficient_mJ_per_K2_per_mol_of_atoms": 0.73, "density_g_per_cm3": 16.43, "volume_Å3_per_atom": 18.55, "magnetic_order": "none", "formation_energy_with_spin_orbit_eV_per_atom": -1.007, "band_gap_with_spin_orbit_eV": 0.0, "states_at_fermi_level_with_spin_orbit_per_eV_per_atom": 0.28, "dimensions_of_bonding": 3, "is_polar": false, "nearest_neighbours_Å": {"Lu–Ir": 2.89}, "neighbours": {"Lu": "8 Ir at 2.89 Å and 6 Lu at 3.34 Å", "Ir": "8 Lu at 2.89 Å and 6 Ir at 3.34 Å"}, "lowest_mixture_of_other_formulas": [{"formula": "Lu5Ir3", "space_group": "P4/ncc", "share_of_atoms": 0.571, "formation_energy_eV_per_atom": -0.928, "structure_is_by_analogy": true}, {"formula": "LuIr2", "space_group": "P6_3/mmc", "share_of_atoms": 0.429, "formation_energy_eV_per_atom": -0.896, "structure_is_from": "OQMD"}], "energy_above_that_mixture_meV_per_atom": -99}, "measured": ["Measured at an unlisted temperature: a = 3.332 Å (Dwight et al., Acta Crystallographica 18, 835, 1965; COD 2310895). The relaxed volume is 0.3% larger.", "Measured: formation enthalpy -171 kJ/mol, or -0.886 eV/atom (298 K, high temperature calorimetry).", "Measured: formation enthalpy -171 kJ/mol (298 K, high temperature calorimetry).", "Measured: volume 18.46 Å³/atom (diffraction).", "Measured: volume 18.50 Å³/atom (diffraction)."], "notes_on_the_results": {"notes": ["The LuIr₂ in the mixture lies 22 meV per atom below a measured form, which is in space group Fd-3m (COD 1522985).", "The relaxed crystal is itself among the listed phases, one from the Materials Project, and the Materials Project or the COD lists a sample in its space group.", "Weak moments appear on a coarse mesh of k-points, but not on the finest."]}, "run_times": {"relaxation_and_ground_state": ["r²SCAN single point, 4 runs (2 atoms): from 4 s (1,458 k-points, light settings) to 6 s (1,458 k-points, spin-polarised, light settings) on 4 vCPUs (AMD EPYC), summing to 21 s.", "r²SCAN relaxation, 5 runs (2 atoms, 4 steps): from 13 s (2,916 k-points, spin-polarised) to 21 s (5,488 k-points, spin-polarised) on 4 vCPUs (AMD EPYC), summing to 79 s.", "r²SCAN single point with band energies (2 atoms, 1,372 k-points, bands at 204 k-points): 7 s on 4 vCPUs (AMD EPYC).", "r²SCAN single point with density of states (2 atoms, 3,456 k-points): 7 s on 4 vCPUs (AMD EPYC).", "r²SCAN+SOC single point with density of states (2 atoms, 3,456 k-points): 16 s on 4 vCPUs (AMD EPYC).", "Together these used 8.7 vCPU-minutes."]}}